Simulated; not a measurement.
{"formula": "BiSc3(BO3)4", "space_group": "R32", "property": "lattice thermal conductivity", "of": {"temperature_K": 300}, "method": {"name": "harmonic phonons by finite displacements in r²SCAN", "program": "Our DFT code for the forces and phonopy 4.13 for the interpolation, with our own scripts for the force constants and sums", "known_error": "In our tests of r²SCAN, 11 of 136 crystals with a measured structure had an imaginary mode, and in 7 crystals whose lowest mode was at 20i to 73i cm⁻¹, VASP's lay within 9 cm⁻¹ of it."}, "notes": ["The vibrations are calculated without spin–orbit coupling, which can shift them with such heavy atoms.", "The remaining notes are on the crystal's structure and ground state.", "With spin–orbit coupling a gap in r²SCAN is usually too narrow, so it needn't be nearer the real one than the gap without."], "caution": "Some of these results are doubtful; see the notes after them.", "values": {"conductivity_W_per_m_K": null}, "structure": {"cell": {"a": 9.813, "c": 7.91}, "sites": [["Bi", "3a", 0, 0, 0], ["Sc", "9d", 0.5478, 0, 0], ["B", "3b", 0, 0, 0.5], ["B", "9e", 0.4525, 0, 0.5], ["O", "9e", 0.5921, 0, 0.5], ["O", "9e", 0.8597, 0, 0.5], ["O", "18f", 0.019, 0.2108, 0.179]], "relaxed_in": "r²SCAN", "starting_structure": "a calculated one from the Alexandria database"}, "ground_state": {"method": "r²SCAN", "program": "our DFT code", "energy_above_hull_meV_per_atom": 0, "magnetic_order": "none"}, "notes_on_the_results": {"notes": ["No conductivity was calculated, since the Boltzmann equation needs every phonon to be real.", "There are imaginary modes at 1 of the 4 wavevectors that were calculated. The lowest calculated mode is 63i cm⁻¹ at Γ. It has 90% of its kinetic energy on O, and moves the atoms mostly perpendicular to c. O moves furthest. So the crystal would distort at 0 K, unless zero-point motion prevents it. Heat can make such a structure stable, which harmonic phonons can't show.", "The remaining notes are on the crystal's structure and ground state.", "Without spin–orbit coupling, a wide gap in r²SCAN of an oxide of Bi is typically within about 10% of the measured edge of absorption."]}, "run_times": {"this_property": ["Our DFT code, r²SCAN single point, 27 runs (20 atoms, 4×4×4 k-mesh): 16 to 27 s each on 4 vCPUs (AMD EPYC), summing to 11 min.", "Our DFT code, r²SCAN single point, 75 runs (40 atoms, 32 k-points): 11 to 25 s each on 16 vCPUs (AMD EPYC), summing to 22 min.", "Our DFT code, r²SCAN DFPT permittivity and Born charges with their ground state (20 atoms, 54 k-points, further k-points of its own for the field's response): 12 s on 16 vCPUs (AMD EPYC).", "phonopy, phonon spectrum and thermal properties from given force constants (20 atoms): 4 s on 4 vCPUs (AMD EPYC).", "phonopy, phonon density of states from given force constants (20 atoms): 2 s on 4 vCPUs (AMD EPYC).", "Together these used 6.7 vCPU-hours."]}}